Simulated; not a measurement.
{"formula": "Ca2ZnRhO5", "space_group": "Cmc2_1", "property": "electric field gradients and quadrupole couplings", "method": {"name": "r²SCAN", "program": "dft", "known_error": "In our tests on 74 crystals, none a known magnet or with a U, 83 quadrupole couplings lay typically 10% from the measured ones, but small ones can be far off, and in four salts with nearly degenerate d orbitals Fe's Mössbauer splittings were mostly 1.6 to 3 times too large."}, "notes": ["The gradients are for atoms at rest. Vzz is the tensor's principal value of largest size. A coupling is the size of eQVzz/h, for the isotope's tabulated quadrupole moment Q (Stone, IAEA, INDC(NDS)-0833, 2021). A site's number counts its element's sites in the structure's order.", "The gradients are those of the magnetic state, whose order, uneven filling of the orbitals or slight distortion can give a site a gradient or an asymmetry that the structure's symmetry forbids. Where it makes a site's atoms differ, the largest is given. An NQR line leaves out the hyperfine field of that order, which would split it.", "The remaining notes are on the crystal's structure and ground state.", "Without a U, r²SCAN can turn an insulating oxide or halide with moments into a metal.", "r²SCAN can give a metal moments that are too large, or that the real one lacks, and can choose the wrong order."], "caution": "Some of these results are doubtful; see the notes after them.", "structure": {"cell": {"a": 3.194, "b": 13.784, "c": 9.401}, "sites": [["Ca", "4a", 0, 0.1175, 0], ["Ca", "4a", 0, 0.1236, 0.4198], ["Zn", "4a", 0, 0.4846, 0.2296], ["Rh", "4a", 0, 0.221, 0.7002], ["O", "4a", 0, 0.0785, 0.6716], ["O", "4a", 0, 0.2791, 0.0651], ["O", "4a", 0, 0.2873, 0.3323], ["O", "4a", 0, 0.369, 0.7024], ["O", "4a", 0, 0.4974, 0.4354]], "relaxed_in": "r²SCAN", "starting_structure": "a calculated one from the Alexandria database"}, "values": {"sites": {"Ca1": {"Vzz_1e21_V_per_m2": 4.21, "asymmetry": 0.99, "isotope": "43Ca", "quadrupole_coupling_size_MHz": 4.15, "highest_NQR_line_MHz": 0.794}, "Ca2": {"Vzz_1e21_V_per_m2": -2.7, "asymmetry": 0.31, "isotope": "43Ca", "quadrupole_coupling_size_MHz": 2.66, "highest_NQR_line_MHz": 0.565}, "Zn": {"Vzz_1e21_V_per_m2": 6.25, "asymmetry": 0.08, "Vzz_axis": "at 76° to its shortest bond (to O)", "isotope": "67Zn", "quadrupole_coupling_size_MHz": 18.5, "highest_NQR_line_MHz": 5.53}, "Rh": {"Vzz_1e21_V_per_m2": 2.63, "asymmetry": 0.31}, "O1": {"Vzz_1e21_V_per_m2": 8.35, "asymmetry": 0.49, "isotope": "17O", "quadrupole_coupling_size_MHz": 5.17, "highest_NQR_line_MHz": 1.49}, "O2": {"Vzz_1e21_V_per_m2": -8.61, "asymmetry": 0.78, "isotope": "17O", "quadrupole_coupling_size_MHz": 5.33, "highest_NQR_line_MHz": 1.46}, "O3": {"Vzz_1e21_V_per_m2": 6.54, "asymmetry": 0.66, "isotope": "17O", "quadrupole_coupling_size_MHz": 4.05, "highest_NQR_line_MHz": 1.13}, "O4": {"Vzz_1e21_V_per_m2": 10.4, "asymmetry": 0.19, "isotope": "17O", "quadrupole_coupling_size_MHz": 6.44, "highest_NQR_line_MHz": 1.92}, "O5": {"Vzz_1e21_V_per_m2": 5.63, "asymmetry": 0.15, "isotope": "17O", "quadrupole_coupling_size_MHz": 3.48, "highest_NQR_line_MHz": 1.04}}}, "ground_state": {"method": "r²SCAN", "program": "dft", "energy_above_hull_meV_per_atom": 47, "magnetic_order": "ferromagnetic", "kind_of_order_is_decided_in_this_method": false}, "notes_on_the_results": {"notes": ["Among the atoms of Zn, Vzz lies along 2 different directions.", "At Ca1, Ca2, Rh, O1, O2, O3, O4 and O5, a coarser mesh of k-points may change the gradient by up to a quarter, or by 0.04 × 10²¹ V/m² where it is small.", "Where the asymmetry is near 1, Vzz's sign and axis say little.", "The remaining notes are on the crystal's structure and ground state.", "The magnetic order is undecided, since the lowest states are too close to rank with confidence.", "The ground state leaves out spin–orbit coupling, which is strong on Rh, and can change or remove the moments, and with them the order and any gap."]}, "run_times": {"this_property": ["r²SCAN single point with electric field gradients, 2 runs (18 atoms, spin-polarised): 66 s (540 k-points) and 1.8 min (900 k-points) on 16 vCPUs (AMD EPYC)."]}}